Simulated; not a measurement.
{"formula": "C2H12F6N2Si", "space_group": "Pnnm", "property": "relaxed structure and formation energy", "method": {"name": "r²SCAN+rVV10", "program": "dft", "known_error": "On molecular and organic crystals with hydrogen in our tests, none with a Hubbard U, it put 14 formation energies 0.1 eV per atom below their measured enthalpies, and made volumes 5% too small, on average. Its competing phases and elements may have used any of our builds. Put on one zero, their energies agreed within 0.13 meV per atom in nine of ten, but about one magnetic run in fifty ended in another state."}, "notes": ["A learned potential took the relaxation's first steps, and DFT finished it. No distortion of lower symmetry was looked for, except any that an order of spins or orbitals brings, so the crystal may be unstable against one.", "The hull is built from a list of measured and predicted phases of these elements, in the same method. Most of those were relaxed by a learned potential and then loosely by DFT, which in a few left the potential's cell as it was.", "The formation energy leaves out zero-point energy, which matters with so much hydrogen, and in our tests those of compounds rich in N–H bonds lay 0.06 to 0.19 eV per atom below their measured enthalpies.", "The cohesive energy is relative to free atoms, and not to free molecules.", "An organic compound can lie far above the hull and still keep, since its bonds change only over high barriers.", "The groups are judged by their atoms' distances, and leave out bonds to metals.", "A label such as H1 counts that element's sites, in the structure's order.", "The formation energy is relative to N₂ molecules, H₂ molecules, diamond Si, graphite and F₂ molecules.", "Another structure of this formula may hold other molecules, as an isomer does, and then isn't a form of the same compound.", "In a crystal of molecules, the gap in r²SCAN+rVV10 was typically 35 to 45% narrower than by G₀W₀ in our tests."], "values": {"formation_energy_eV_per_atom": -1.312, "energy_above_hull_meV_per_atom": 49, "cohesive_energy_eV_per_atom": 4.06, "band_gap_eV": 7.81, "gap_is_direct": false, "least_direct_gap_eV": 7.87, "density_g_per_cm3": 1.73, "volume_Å3_per_atom": 8.61, "magnetic_order": "none", "covalent_groups_of_non_metals_per_formula_unit": {"CH6N": 2, "SiF6": 1}, "dimensions_of_bonding": 0, "is_polar": false, "nearest_neighbours_Å": {"N–H": 1.03, "H–C": 1.09, "Si–F": 1.7}, "neighbours": {"N": "3 H at 1.03 Å and 1 C at 1.48 Å", "H1 and H4": "1 N at 1.03 Å, facing 1 F at 1.78 to 1.85 Å (N–H···F 161 to 166°)", "H2 and H3": "1 C at 1.09 Å", "Si": "6 F at 1.70 Å [SiF₆ octahedron]", "C": "3 H at 1.09 Å and 1 N at 1.48 Å", "F1 and F2": "1 Si at 1.70 Å"}, "lowest_mixture_of_other_formulas": [{"formula": "(NH4)2SiF6", "space_group": "P6_3mc", "share_of_atoms": 0.739, "formation_energy_eV_per_atom": -1.766, "structure_is_from": "the Materials Project"}, {"formula": "CH4", "space_group": "I-43m", "share_of_atoms": 0.217, "formation_energy_eV_per_atom": -0.258, "structure_is_from": "the Materials Project"}, {"formula": "C", "share_of_atoms": 0.043}], "energy_above_that_mixture_meV_per_atom": 49}, "structure": {"cell": {"a": 7.005, "b": 9.361, "c": 6.04}, "sites": [["N", "4g", 0.3409, 0.2971, 0], ["H", "4g", 0.2159, 0.2398, 0], ["H", "4g", 0.3618, 0.7321, 0], ["H", "8h", 0.0054, 0.3645, 0.3532], ["H", "8h", 0.1595, 0.8635, 0.3642], ["Si", "2a", 0, 0, 0], ["C", "4g", 0.4896, 0.7978, 0], ["F", "4g", 0.0354, 0.8206, 0], ["F", "8h", 0.1689, 0.0203, 0.1985]], "relaxed_in": "r²SCAN+rVV10", "before_relaxation": {"source": "a calculated one from the Materials Project", "space_group": "Pnnm", "cell": {"a": 7.31, "b": 9.484, "c": 6.407}, "sites": [["N", "4g", 0.3422, 0.3013, 0], ["H", "4g", 0.2207, 0.2443, 0], ["H", "4g", 0.371, 0.728, 0], ["H", "8h", 0.0013, 0.3591, 0.3607], ["H", "8h", 0.1583, 0.8673, 0.37], ["Si", "2a", 0, 0, 0], ["C", "4g", 0.4948, 0.7928, 0], ["F", "4g", 0.0116, 0.8187, 0], ["F", "8h", 0.1661, 0.0074, 0.1905]]}}, "notes_on_the_results": {"notes": ["The strongest bonds, judged by their lengths, form separate CH₃NH₃ and SiF₆ groups, and the shortest contact between those is H–F at 1.78 Å. Between atoms other than H it is N–F at 2.77 Å.", "Another structure of this formula, one from the Materials Project in space group C2/c, lies 2 meV per atom above the crystal, which counts as a tie, and its volume is about 2% larger.", "The relaxed crystal is itself among the listed phases, one from the Materials Project, and the Materials Project or the COD lists a sample in its space group.", "No moments survive from a start with parallel spins.", "The band gap is indirect, from the zone-boundary point k = (0.5, 0.5, 0) to Γ. The least direct gap lies at Γ. Here k is in the reciprocal axes of the conventional cell."]}, "run_times": {"relaxation_and_ground_state": ["The learned potential PET-MAD, first guess at the structure, which DFT may not use (46 atoms): 22 s on 4 vCPUs (AMD EPYC).", "r²SCAN+rVV10 single point (46 atoms, 24 k-points, spin-polarised): 9 s on 16 vCPUs (AMD EPYC).", "r²SCAN+rVV10 relaxation, 2 runs (46 atoms): 11 s (96 k-points, 2 steps) and 21 s (24 k-points, 11 steps) on 16 vCPUs (AMD EPYC).", "r²SCAN+rVV10 single point with band energies, 2 runs (46 atoms, 24 k-points): 9 s (bands at 26 k-points) and 11 s (bands at 53 k-points) on 16 vCPUs (AMD EPYC).", "Together these used 18 vCPU-minutes."]}}